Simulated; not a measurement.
{"reaction": "GeMe3(NEt2) → GeHMe3 + EtN=CHMe", "what": "β-Hydride elimination from NEt2 in (diethylamino)trimethylgermane, in the gas", "ligands": {"Me": "methyl", "NEt2": "diethylamido"}, "about": "Each species is calculated as one uncharged molecule in vacuum, in its lowest form found, whatever its form in a real solid, liquid or vapour. Molecules are chosen to fill series, and some have never been made.", "series": ["β-Hydride elimination from NEt2 in MMe3(NEt2), in the gas", "β-Hydride elimination from X in GeMe3X, in the gas", "β-Hydride elimination from NEt2 in Ge(NEt2)Z3, in the gas"], "method": {"program": "The DFT code, in Gaussian basis sets, with all electrons and scalar relativity (X2C).", "structures": "Shapes, conformers and spins were searched with the learned potential OrbMol-v2. The lowest few of each spin were then relaxed in PBE0-D3(BJ), which also gave the harmonic vibrations. That used x2c-TZVPPall on C and H, and the energies' basis on other atoms.", "energies": "Single points on those structures, each with a search for lower electronic states, in x2c-TZVPPall (quadruple zeta from K on) with added diffuse functions, and with no counterpoise correction. Open shells are unrestricted, and so is a singlet where that lowers it. Each species has the spin that is lowest in ωB97M-V, which is the main method. ωB97M(2) is a double hybrid.", "CCSD(T)": "On restricted Hartree–Fock orbitals, in x2c-TZVPPall, plus MP2's change on going to x2c-QZVPPall with added diffuse functions. Hf to Hg instead have cc-pwCVTZ-PP and cc-pwCVQZ-PP, with core potentials. The valence is correlated, with any shells just under it, and the rest is frozen. It isn't extrapolated to a complete basis.", "thermal_terms": "An ideal gas at 1 bar, of rigid rotors with PBE0-D3(BJ)'s unscaled harmonic vibrations. The entropy of modes under about 100 cm⁻¹ is damped by Grimme's formula. Only one conformer counts, so entropies and free energies of floppy molecules are rough. All the methods share these terms, and the spin–orbit shift.", "charges_and_bond_orders": "Intrinsic charges and spin populations come from the DFT code's own form of intrinsic atomic orbitals, and bond orders are Wiberg–Mayer indices in similar orbitals.", "spin_orbit_coupling": "Only degenerate radicals' first-order lowering is counted, from their PBE0 orbitals, or for a free atom from the DFT code's built-in PBE atom."}, "check_against_measurements": "This kind of step is unchecked, as the check had no such case. On 16 measured enthalpies of reductive elimination (of H2, CH4, SiH4 or a halogen, mostly from groups 13 and 14), ωB97M-V is off by a mean of 11 kJ/mol (3.7%), and passes the marks that were set beforehand.", "check_of_the_search": "Of 139 random reactions that were searched again, with 2.5 times the effort and other random starts, 0 of 263 species and 2 of 32 saddles came out over 4 kJ/mol lower. The largest fall in a barrier was 41 kJ/mol (13%). The reaction enthalpies moved by a mean of 0.1 kJ/mol (0.04%). That leaves out 1 whose repeat hadn't ended.", "products_less_reactants": {"enthalpy_at_298_K_kJ_per_mol": {"ωB97M-V": 81.4, "PBE0-D3(BJ)": 85.8, "r²SCAN-D4": 76.7, "ωB97M(2)": 82.0, "CCSD(T)": 81.8}, "agreement": "The 5 values agree on its sign. They span 9 kJ/mol, or 11% of ωB97M-V's.", "its_parts_kJ_per_mol": {"ωB97M-V electronic energy": 97.1, "spin–orbit shift": 0.0, "PBE0-D3(BJ) zero-point energy": -16.2, "heating to 298 K": 0.5}, "PBE0-D3(BJ)_entropy_at_298_K_J_per_mol_K": 175, "ωB97M-V_Gibbs_energy_at_1_bar_kJ_per_mol": {"298 K": 29, "500 K": -8, "700 K": -46}, "D3(BJ)_dispersion's_part_of_PBE0's_value_kJ_per_mol": 22.4}, "barrier": {"path": "One step, in the reactant's spin, in which a hydrogen moves from the ligand's β carbon to the centre, through a four-membered ring. No other mechanism was searched, and one may be faster.", "search": "It's the lowest found in 24 tries with the learned potential OrbMol-v2, refined in PBE0-D3(BJ). Only the potential's own saddle, which lies close by, was followed downhill to both sides.", "check_against_measurements": "This reaction counts as unchecked, as the check had too few cases like it. A check on 9 measured activation energies (of β-hydride elimination from alkyls of B, Al and Ga, and of the decay of SiH4, Si2H6 and GeH4) missed its marks, as only 5 gave a saddle in PBE0. With ωB97M-V added for such saddles, 9 of the same cases give one, and ωB97M-V is off by a mean of 10 kJ/mol (6.3%), and most on Si2H6, whose saddle lies under its products. Its changes between like molecules are 83% off, and too few are clear for a verdict.", "from_the_separate_reactants_to_the_saddle_without_tunnelling": {"enthalpy_at_298_K_kJ_per_mol": {"ωB97M-V": 311.1, "PBE0-D3(BJ)": 302.7, "r²SCAN-D4": 291.1, "ωB97M(2)": 315.7, "CCSD(T)": 316.3}, "agreement": "The 5 values agree on its sign. They span 25 kJ/mol, or 8% of ωB97M-V's.", "its_parts_kJ_per_mol": {"ωB97M-V electronic energy": 330.5, "spin–orbit shift": 0.0, "PBE0-D3(BJ) zero-point energy": -19.0, "heating to 298 K": -0.3}, "PBE0-D3(BJ)_entropy_at_298_K_J_per_mol_K": -3, "ωB97M-V_Gibbs_energy_at_1_bar_kJ_per_mol": {"298 K": 312, "500 K": 312, "700 K": 312}, "D3(BJ)_dispersion's_part_of_PBE0's_value_kJ_per_mol": -1.5}, "saddle_in_PBE0-D3(BJ)": {"imaginary_wavenumber_cm⁻¹": 670, "breaking": [{"bond": "C–H", "length_Å": 2.083, "order": 0.19}, {"bond": "Ge–N", "length_Å": 1.994, "order": 0.56}], "forming": [{"bond": "Ge–H", "length_Å": 1.996, "order": 0.36}], "moving_hydrogen's_intrinsic_charge_e": -0.41, "centre's_intrinsic_charge_e": 1.03, "atoms_Å": "Ge 0.000 0.000 0.000; C -0.210 -1.989 -0.113; H -0.515 -2.356 0.870; H -0.989 -2.261 -0.828; H 0.708 -2.513 -0.387; C -1.842 0.521 0.416; H -1.819 1.328 1.146; H -2.422 -0.327 0.787; H -2.320 0.902 -0.488; C 1.543 0.208 1.179; H 1.298 0.932 1.954; H 2.374 0.609 0.600; H 1.826 -0.748 1.624; C 0.967 2.163 -3.337; C 0.291 1.364 -2.288; N 0.632 0.179 -1.882; C 1.794 -0.533 -2.368; C 1.519 -1.299 -3.650; H 0.893 3.217 -3.070; H 0.440 2.031 -4.288; H 2.012 1.900 -3.482; H 0.274 1.955 -0.291; H -0.670 1.735 -1.968; H 2.102 -1.230 -1.588; H 2.629 0.161 -2.510; H 1.237 -0.624 -4.461; H 2.405 -1.854 -3.963; H 0.703 -2.008 -3.500"}}, "rates": {"method": "Transition-state theory for this one path, with no tunnelling or recrossing. It's capped where the step or its reverse would outrun the collisions of hard spheres 5 Å across. It's the forward rate alone, in the high-pressure limit, so a small molecule at a reactor's pressure can be far slower, and a surface far faster. The rates aren't checked against measurements, and an error of 10 kJ/mol changes one 8-fold at 300 °C. The methods share their entropies, whose error can be tenfold too, and isn't in the spread.", "200 °C": {"log10_of_the_rate_per_s": {"ωB97M-V": -21.5, "PBE0-D3(BJ)": -20.5, "r²SCAN-D4": -19.2, "ωB97M(2)": -22.0, "CCSD(T)": -22.0}, "spread_across_methods_in_powers_of_ten": 2.8, "in_ωB97M-V": {"set_by": "the saddle", "ΔH_kJ_per_mol": 312, "log10_of_the_prefactor_of_exp(−ΔH/RT)_per_s": 12.9}}, "300 °C": {"log10_of_the_rate_per_s": {"ωB97M-V": -15.4, "PBE0-D3(BJ)": -14.6, "r²SCAN-D4": -13.5, "ωB97M(2)": -15.8, "CCSD(T)": -15.8}, "spread_across_methods_in_powers_of_ten": 2.3, "in_ωB97M-V": {"set_by": "the saddle", "ΔH_kJ_per_mol": 312, "log10_of_the_prefactor_of_exp(−ΔH/RT)_per_s": 13.1}}, "400 °C": {"log10_of_the_rate_per_s": {"ωB97M-V": -11.1, "PBE0-D3(BJ)": -10.4, "r²SCAN-D4": -9.5, "ωB97M(2)": -11.4, "CCSD(T)": -11.5}, "spread_across_methods_in_powers_of_ten": 2.0, "in_ωB97M-V": {"set_by": "the saddle", "ΔH_kJ_per_mol": 312, "log10_of_the_prefactor_of_exp(−ΔH/RT)_per_s": 13.1}}}, "species": [{"species": "GeMe3(NEt2)", "name": "(diethylamino)trimethylgermane", "formula": "C7H19GeN", "spin": "singlet", "starts_relaxed": {"by the learned potential": 36, "by DFT, until clearly higher": 3}, "in_PBE0-D3(BJ)": {"bonds_to_the_centre": [{"ligand": "Me", "count": 2, "distances_Å": {"Ge–C": 1.947}, "bond_order": 0.9, "relaxed_force_constant_N_per_m": 259, "ligand's_intrinsic_charge_e": -0.25}, {"ligand": "Me", "count": 1, "distances_Å": {"Ge–C": 1.957}, "bond_order": 0.87, "relaxed_force_constant_N_per_m": 246, "ligand's_intrinsic_charge_e": -0.27}, {"ligand": "NEt2", "count": 1, "distances_Å": {"Ge–N": 1.843}, "bond_order": 0.84, "relaxed_force_constant_N_per_m": 310, "ligand's_intrinsic_charge_e": -0.33}], "angles_degrees": {"C–Ge–C": [109, 110, 111], "C–Ge–N": [107, 112]}, "centre's_charge_e": {"intrinsic": 1.1, "Bader": 1.76}, "dipole_moment_D": 0.45, "highest_filled_level_eV": -5.72, "orbital_gap_eV": 5.45, "zero_point_energy_kJ_per_mol": 652.9, "entropy_at_298_K_J_per_mol_K": 504, "strongest_harmonic_infrared_bands_[cm⁻¹,km/mol]": [[835, 147], [1227, 101], [1401, 68], [3044, 76], [3117, 108]], "atoms_Å": "Ge 0.000 0.000 0.000; C -0.889 -1.730 0.089; H -0.994 -2.051 1.126; H -1.879 -1.665 -0.363; H -0.315 -2.488 -0.446; C -1.073 1.388 0.840; H -1.259 1.123 1.882; H -2.032 1.489 0.332; H -0.561 2.350 0.818; C 1.747 -0.137 0.871; H 2.250 0.831 0.884; H 2.381 -0.847 0.339; H 1.633 -0.484 1.900; C 1.447 2.578 -1.853; C 0.172 1.816 -2.196; N 0.151 0.429 -1.786; C 0.895 -0.472 -2.641; C 0.114 -0.899 -3.875; H 1.415 3.596 -2.251; H 2.329 2.086 -2.267; H 1.581 2.646 -0.771; H -0.683 2.330 -1.746; H 0.004 1.865 -3.278; H 1.163 -1.369 -2.072; H 1.854 -0.030 -2.952; H -0.178 -0.036 -4.476; H 0.711 -1.560 -4.508; H -0.797 -1.425 -3.582"}}, {"species": "GeHMe3", "name": "trimethylgermane", "formula": "C3H10Ge", "spin": "singlet", "starts_relaxed": {"by the learned potential": 16, "by DFT, until clearly higher": 1}, "in_PBE0-D3(BJ)": {"bonds_to_the_centre": [{"ligand": "H", "count": 1, "distances_Å": {"Ge–H": 1.539}, "bond_order": 0.93, "relaxed_force_constant_N_per_m": 255, "ligand's_intrinsic_charge_e": -0.12}, {"ligand": "Me", "count": 3, "distances_Å": {"Ge–C": 1.95}, "bond_order": 0.93, "relaxed_force_constant_N_per_m": 259, "ligand's_intrinsic_charge_e": -0.25}], "angles_degrees": {"C–Ge–C": [110], "C–Ge–H": [109]}, "centre's_charge_e": {"intrinsic": 0.86, "Bader": 1.55}, "dipole_moment_D": 0.51, "highest_filled_level_eV": -8.25, "orbital_gap_eV": 8.06, "zero_point_energy_kJ_per_mol": 308.7, "entropy_at_298_K_J_per_mol_K": 348, "strongest_harmonic_infrared_bands_[cm⁻¹,km/mol]": [[601, 93], [845, 185], [863, 59], [2094, 179], [3147, 56]], "atoms_Å": "Ge 0.000 0.000 0.000; H 0.802 0.991 -0.862; C -1.352 0.980 1.007; H -0.884 1.719 1.659; H -1.932 0.293 1.624; H -2.035 1.498 0.332; C -0.859 -1.306 -1.164; H -1.434 -2.017 -0.569; H -0.113 -1.858 -1.738; H -1.536 -0.812 -1.862; C 1.216 -0.905 1.227; H 0.664 -1.613 1.847; H 1.983 -1.451 0.678; H 1.708 -0.184 1.881"}}, {"species": "EtN=CHMe", "name": "N-ethylethanimine", "formula": "C4H9N", "smiles": "CC=NCC", "spin": "singlet"}], "run_times": ["search over shapes, conformers and spins, with the learned potential OrbMol-v2, 3 runs (14 to 28 atoms): 31 to 502 s each on 4 vCPUs (AMD EPYC).", "PBE0-D3(BJ) relaxations and vibrations, in the DFT code (28 atoms): 289 s on 16 vCPUs (AMD EPYC).", "single points in four functionals, with PBE0's charges and bond orders, in the DFT code, 2 runs (28 atoms): 120 to 142 s each on 16 vCPUs (AMD EPYC).", "PBE0-D3(BJ) relaxations and vibrations, in the DFT code, 2 runs (14 atoms): 23 to 91 s each on 4 vCPUs (AMD EPYC).", "single points in four functionals, with PBE0's charges and bond orders, in the DFT code, 2 runs (14 atoms): 47 to 69 s each on 4 vCPUs (AMD EPYC).", "CCSD(T) in a triple-zeta basis, and MP2 in a quadruple-zeta one, in the DFT code, 2 runs (28 atoms): 28 to 35 s each on one H200.", "CCSD(T) in a triple-zeta basis, and MP2 in a quadruple-zeta one, in the DFT code, 2 runs (14 atoms): 19 to 48 s each on 16 vCPUs (AMD EPYC).", "search for the saddle point, with the learned potential OrbMol-v2 (28 atoms): 856 s on 4 vCPUs (AMD EPYC).", "PBE0-D3(BJ) saddle search and vibrations, in the DFT code (28 atoms): 178 s on 16 vCPUs (AMD EPYC)."]}